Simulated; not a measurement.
{"formula": "CaY5Ag6", "space_group": "Cmmm", "property": "optical response and colour of a metal", "method": {"name": "r²SCAN", "program": "dft", "known_error": "In our tests on 21 metals, its reflectance near 633 nm missed the measured one by 4 percentage points in the median, but by 19 to 28 in copper, TiN and AuAl₂, and in an earlier test by 38 in VN."}, "notes": ["The spectrum is that of independent particles, without local fields or spin–orbit coupling. The free electrons' damping isn't calculated, but taken as 0.1 eV. The transitions between bands are smeared by 0.1 eV, and their lifetimes, which would smooth peaks and dips, are left out.", "A reflectance is a flat surface's at normal incidence, and the colour is that of its mirror reflection in daylight. They and ε are means over polarisations. The film is free-standing and has that mean ε, and the sunlight is AM1.5G. The sphere is far smaller than the wavelength, and a value for a range is a mean over photon energy.", "r²SCAN puts the filled d bands of Ag too high, so any transitions from them begin too low, in a true metal by some tenths of an eV.", "The lowest plasmon is taken as the first energy at which ε₁ rises through zero with an ε₂ under 2, or under 5 if that zero is sharp. The strongest peak of energy loss can lie far higher. Over 8 eV ε₁ often grazes zero, so the plasmon can be many eV wide, and another zero could have counted. Its energy hasn't been tested against measurement."], "values": {"unscreened_plasma_energy_of_free_electrons_eV": 4.4, "least_unscreened_plasma_energy_over_polarisations_eV": 4.17, "polarisation_of_plasmon_and_onset": "none, as they are those of the mean ε", "lowest_plasmon_eV": 11.3, "interband_onset_eV": null, "reflectance_percent": {"450 nm": 37, "550 nm": 34, "633 nm": 55, "650 nm": 59}, "permittivity_at_633_nm": {"ε1": -4.0, "ε2": 4.7}, "interband_ε2": {"0.5 eV": 74, "0.75 eV": 48, "1 eV": 18, "1.25 eV": 9.3, "1.5 eV": 5.8, "2 eV": 4.5, "3 eV": 5.4, "5 eV": 4.9}, "plasmonic_quality_−ε1/ε2_at_633_nm": 0.83, "colour_CIELAB": {"L*": 69, "a*": 12, "b*": 3, "C*": 12}, "sunlight_absorbed_by_an_opaque_piece_percent": 36, "daylight_through_a_10_nm_film_percent": 56, "width_of_hyperbolic_range_eV": 0.0, "absorption_of_a_small_sphere_in_water_um2_per_um3": {"400 to 700 nm": 37, "700 to 1350 nm": 6.5}, "mean_interband_ε2_from_800_to_2500_nm": 27}, "structure": {"cell": {"a": 5.127, "b": 15.38, "c": 7.286}, "sites": [["Ca", "2a", 0, 0, 0], ["Y", "2d", 0, 0, 0.5], ["Y", "4i", 0, 0.3341, 0], ["Y", "4j", 0, 0.3338, 0.5], ["Ag", "4l", 0, 0.5, 0.2598], ["Ag", "8n", 0, 0.1702, 0.2531]], "relaxed_in": "r²SCAN", "starting_structure": "a calculated one from the Alexandria database"}, "ground_state": {"method": "r²SCAN", "program": "dft", "energy_above_hull_meV_per_atom": 5, "magnetic_order": "none"}, "notes_on_the_results": {"notes": ["The free electrons' plasma energy is 4.40 eV (4.5 along a, 4.2 along b and 4.5 along c). The mean ε₁ first rises through zero at 2.98 eV, but with an ε₂ of 5.6 that is too damped to count as a plasmon. The lowest zero that is sharp, or has little loss, is the plasmon at 11.30 eV.", "Up to 8 eV, the mean ε₂ of the transitions between bands has local peaks of 6.9 at 2.5 eV, 7.9 at 4.4 eV and 7.2 at 6.0 eV. It is already over 1 at 0.3 eV, the lowest energy that is looked at, so no onset is given. A clear window, in which it stays under 1 just above the plasmon, is looked for only where the plasmon lies under 5 eV.", "At 633 nm, depending on the polarisation, it reflects 52% along a, 57% along b and 55% along c, a contrast of 5 points.", "Between 0.5 and 5 eV, a small sphere of it in water absorbs with its most prominent peak at 2.02 eV, where its cross-section for each volume is 45 μm² per μm³ and ε is −3.3 + 4.4i for the polarisation that absorbs most. By 5 eV that cross-section has risen further, to 84. The sphere's plasmon needs ε₁ near −3.5 and a small ε₂.", "From 2.92 eV to 3.03 eV, ε₁ is negative for one polarisation and positive for another, and that is the widest of several such stretches. But to count as hyperbolic it has to be larger in size than ε₂ in both, and no such range is 0.05 eV wide. Within that stretch it comes nearest at 2.97 eV, where ε is −0.21 + 5.7i along a, 0.23 + 5.5i along b and −0.07 + 5.6i along c."]}, "run_times": {"this_property": ["r²SCAN single point with independent-particle optics (12 atoms, 192 k-points, 96-point k-mesh for the optics, 201 bands, k·p interpolation between the k-points): 2.4 min on 4 vCPUs (AMD EPYC)."]}}